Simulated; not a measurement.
{"formula": "TeF4", "space_group": "P2_12_12_1", "property": "orbital make-up of the electronic states", "method": {"name": "r²SCAN+rVV10, with Löwdin's projections of the states", "program": "our DFT code", "known_error": "In our tests on 61 crystals, our DFT code and VASP agreed within 0.05 eV on a centre and 1 point on a share nine times in ten, but another choice of orbitals often changes a share by 10 to 60% of itself, and typically moves a centre by 0.1 eV, or by 0.3 for an early metal's d and 0.7 for a metal's p."}, "notes": ["Our DFT code projects the states on free atoms' orbitals, made orthogonal by Löwdin's method, and our own script averages over energy, so counts and shares are approximate.", "A shell's centre is the mean energy of the middle 80% of its filled states, over all its element's atoms, and its marks are the means around their 10% and 90% points. Its count includes its share of the bonds, so a formally empty shell has one too.", "What a shell has below the lowest energy that is counted, as in the 2s bands of N, O and F, is left out, so its count can be short.", "Energies are from the valence-band top, and states are counted down to −12 eV, or −17 for Te 5s. A shell may have gaps between its marks, so its centre is a mean and needn't be a level. Weight in a distant band can pull a mark far out, and the centre too.", "The shares of the highest filled and the lowest empty state are means over any states that are degenerate with them. Those within 0.3 eV can differ, since a flatter band nearby can outweigh that state.", "The rest of the states lies in shells that aren't named, such as most elements' outer s, or in no orbital, as between the atoms.", "These states are calculated without spin–orbit coupling, which would split Te 5p.", "The remaining notes are on the crystal's structure and ground state.", "The gap of a halide in r²SCAN+rVV10 is typically 25 to 35% too narrow, by our tests.", "With spin–orbit coupling a gap in r²SCAN+rVV10 is usually too narrow, so it needn't be nearer the real one than the gap without."], "caution": "The crystal's structure or ground state is in some doubt; see the notes after the results.", "structure": {"cell": {"a": 4.894, "b": 6.445, "c": 8.972}, "sites": [["Te", "4a", 0.1484, -0.0064, 0.3707], ["F", "4a", 0.1215, 0.678, 0.252], ["F", "4a", 0.0098, 0.1161, 0.9389], ["F", "4a", 0.1642, 0.974, 0.6911], ["F", "4a", 0.2112, 0.7451, 0.9259]], "relaxed_in": "r²SCAN+rVV10", "starting_structure": "a measured one from the Crystallography Open Database"}, "values": {"filled_shells": {"Te 5s": {"electrons_per_atom": 1.6, "centre_eV": -7.51, "lower_mark_eV": -10.4, "upper_mark_eV": -0.5}, "Te 5p": {"electrons_per_atom": 1.5, "centre_eV": -4.56, "lower_mark_eV": -6.0, "upper_mark_eV": -0.9}, "F 2p": {"electrons_per_atom": 5.6, "centre_eV": -3.07, "lower_mark_eV": -5.7, "upper_mark_eV": -1.6}}, "shares_within_0.3_eV_of_the_valence_band_top_percent": {"F 2p": 61, "Te 5s": 24, "Te 5p": 13, "the rest": 2}, "shares_within_0.3_eV_of_the_conduction_band_bottom_percent": {"Te 5p": 69, "F 2p": 19, "Te 5s": 1, "the rest": 11}, "shares_of_the_highest_filled_state_percent": {"F 2p": 60, "Te 5s": 26, "Te 5p": 12, "the rest": 2}, "shares_of_the_lowest_empty_state_percent": {"Te 5p": 69, "F 2p": 18, "Te 5s": 2, "the rest": 12}}, "ground_state": {"method": "r²SCAN+rVV10", "program": "our DFT code", "energy_above_hull_meV_per_atom": 0, "magnetic_order": "none"}, "notes_on_the_results": {"notes": ["The remaining notes are on the crystal's structure and ground state.", "Its volume ends 12% smaller and its cell's a ends 9% shorter than in the measured structure from which it began. The calculation leaves out thermal and zero-point expansion."]}, "run_times": {"this_property": ["Our DFT code, r²SCAN+rVV10 single point with density of states (20 atoms, 60 k-points, 756-point k-mesh for the density of states): 58 s on 16 vCPUs (AMD EPYC)."]}}